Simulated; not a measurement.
{"formula": "Ca2Bi2O2S3", "space_group": "C2/m", "property": "band gap under pressure", "method": {"name": "r²SCAN, from cells of slightly less and more volume with the shape and atoms relaxed, at 0 K", "program": "dft", "known_error": "In our tests of r²SCAN on nine mostly stiff crystals without moments, the gap's dE/d ln V was on average 1.0 eV from the measured one and its dE/dP 7 meV per GPa, though a soft crystal's error per GPa can be many times that."}, "notes": ["The slopes leave out spin–orbit coupling, which can change them.", "The remaining notes are on the crystal's structure and ground state.", "Without spin–orbit coupling, the gap in r²SCAN of a compound of Pb, Bi or Po can be far wider than the real one, as it is in PbTe and Bi₂Te₃.", "With spin–orbit coupling a gap in r²SCAN is usually too narrow, so it needn't be nearer the real one than the gap without."], "caution": "Some of these results are doubtful; see the notes after them.", "structure": {"cell": {"a": 12.805, "b": 3.916, "c": 9.927, "beta": 127.9}, "sites": [["Ca", "4i", 0.1068, 0, 0.361], ["Bi", "4i", 0.292, 0, 0.8559], ["O", "4i", 0.2901, 0, 0.6406], ["S", "2a", 0, 0, 0], ["S", "4i", 0.3955, 0, 0.2637]], "relaxed_in": "r²SCAN", "starting_structure": "a calculated one, made by putting other elements into a structure from the Materials Project or the Crystallography Open Database and relaxing it with the learned potential PET-OMat"}, "values": {"gap_slope_with_pressure_meV_per_GPa": null, "gap_slope_with_log_volume_eV": null, "least_direct_gap_slope_with_log_volume_eV": null, "hydrostatic_bulk_modulus_GPa": 41.6}, "ground_state": {"method": "r²SCAN", "program": "dft", "energy_above_hull_meV_per_atom": 13, "band_gap_eV": 2.02, "band_gap_with_spin_orbit_eV": 1.52, "magnetic_order": "none"}, "notes_on_the_results": {"notes": ["With 2% less and more volume (steps of 0.02 in ln V), and the shape and atoms relaxed, the pressure changes by +0.68 and −0.98 GPa, which is a bulk modulus of 41.6 GPa. Each 1% of volume changes a by 0.51%, b by 0.19% and c by 1.01%, and the angles too.", "The r²SCAN gap changes by −105 meV when squeezed and by +79 meV when stretched. Those make no single slope. The squeezed side alone gives a dE/d ln V of 5.25 eV and the stretched side 3.94, and neither counts as a result.", "The least direct gap changes by −105 meV when squeezed and by +79 meV when stretched. Those make no single slope. The squeezed side alone gives a dE/d ln V of 5.25 eV and the stretched side 3.94, and neither counts as a result."]}, "run_times": {"this_property": ["r²SCAN relaxation in a fixed cell, 9 runs (9 atoms, 200 k-points): from 12 s (3 steps) to 19 s (6 steps) on 16 vCPUs, summing to 2.3 min.", "r²SCAN single point with band energies, 3 runs (9 atoms, 48 k-points, bands at 61 k-points): 23 to 25 s each on 4 vCPUs (AMD EPYC), summing to 72 s.", "Together these used 41 vCPU-minutes."]}}